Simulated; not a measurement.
{"series": "on β-Si₃N₄(0001) with 6.0 NH₂ and 6.0 NH per nm²: SiMeL₃ binds at N–H and loses L as HL", "what_changes": "the ligand L", "about": "These values are gathered from the members' own records, and the series may have further members that aren't given here. A pair of members is compared in the methods that have both. The methods disagree on it if two put it in opposite orders, each by more than any stated margin, and it's otherwise too close to tell if one is within that margin. Signs are counted likewise. A percentage is null where the mean size is within the margin. Agreement between methods doesn't show that they're right.", "quantities": [{"quantity": "the barrier from the lowest earlier minimum on the surface to the saddle, in eV", "methods_and_checks": ["Plane-wave PAW DFT on slabs in VASP 6.6.1, with no zero-point terms. A learned potential proposed the structures, r²SCAN+rVV10 converged them, and any other method is a single point on those. This sort of step missed our check against measurements. Against 4 measured apparent activation energies, of silanes with silica's OH and of water with Al–CH₃, with zero-point terms added, r²SCAN+rVV10 was off by 0.27 eV on average (31% of their mean size), and too low in 2. On the same structures the error was 0.26 eV (30%) in HSE06-D3(BJ), 0.28 eV (33%) in rev-vdW-DF2, 0.48 eV (56%) in RPBE. Of 5 differences over 0.3 eV between those cases, r²SCAN+rVV10 had the right sign in 3, and was off by 0.45 eV (55%) on average. One reference was measured in supercritical CO₂, and one is our slope through two measured rates. No barrier of a metal precursor, or on a nitride, was checked. As a rough test of energies, one molecule's ligand exchanges in r²SCAN+rVV10 released this share of a whole cycle's measured heat, which includes the film's condensation: 72% for Al₂O₃. These checks, and any counts of repeated searches, are from calculations in our DFT code, another code. On our DFT code's structures for 81 cases, VASP's barriers and energies differed from that code's by a mean 0.016 eV in r²SCAN+rVV10 (1.4% of their mean size), by 0.009 eV or less in HSE06-D3(BJ) and RPBE (under 1%), and by 0.031 eV in rev-vdW-DF2 (3%). In the 38 quickest of 64 cases that were repeated whole, r²SCAN+rVV10's values differed by a median 0.013 eV (1%). But three of those searches ended with another path or site, and had values up to fourfold, or 1.5 eV, apart. RPBE has no dispersion term, so can put a state that dispersion binds, as it does a large adsorbed molecule, far too high. The methods' agreement is therefore also counted without it. A value “on a cluster” is a hybrid's on the slab, corrected to the named method on a cluster that is cut from it, and so isn't independent of that hybrid's."], "members": [{"member": "Cl", "note": "Its own record lists a doubt.", "r²SCAN+rVV10": 0.42, "HSE06-D3(BJ)": 0.42, "rev-vdW-DF2": 0.43, "RPBE": 1.12, "ωB97M-V on a cluster": 0.42}, {"member": "H", "r²SCAN+rVV10": 1.46, "CCSD(T) on a cluster": 1.61, "HSE06-D3(BJ)": 1.43, "rev-vdW-DF2": 1.44, "RPBE": 1.72, "ωB97M-V on a cluster": 1.55}, {"member": "OMe", "note": "Its own record lists a doubt.", "r²SCAN+rVV10": 1.12, "CCSD(T) on a cluster": 1.28, "HSE06-D3(BJ)": 1.15, "rev-vdW-DF2": 1.06, "RPBE": 1.67, "ωB97M-V on a cluster": 1.23}], "agreement": {"margin": 0.03, "all methods but RPBE and ωB97M-V on a cluster and CCSD(T) on a cluster": {"on_each_member's_sign": {"agree": 3, "disagree": 0}, "on_each_pair's_order": {"agree": 3, "disagree": 0}}, "all methods": {"on_each_member's_sign": {"agree": 3, "disagree": 0}, "on_each_pair's_order": {"agree": 3, "disagree": 0}}, "HSE06-D3(BJ) against r²SCAN+rVV10": {"on_each_member's_sign": {"agree": 3, "disagree": 0}, "on_each_pair's_order": {"agree": 3, "disagree": 0}, "mean_difference": 0.0, "mean_absolute_difference_as_percent_of_the_mean_size": 2.0, "mean_absolute_difference_in_changes_between_members_as_percent_of_their_mean_size": 5.8}, "rev-vdW-DF2 against r²SCAN+rVV10": {"on_each_member's_sign": {"agree": 3, "disagree": 0}, "on_each_pair's_order": {"agree": 3, "disagree": 0}, "mean_difference": -0.0233, "mean_absolute_difference_as_percent_of_the_mean_size": 3.0, "mean_absolute_difference_in_changes_between_members_as_percent_of_their_mean_size": 6.7}, "RPBE against r²SCAN+rVV10": {"on_each_member's_sign": {"agree": 3, "disagree": 0}, "on_each_pair's_order": {"agree": 3, "disagree": 0}, "mean_difference": 0.503, "mean_absolute_difference_as_percent_of_the_mean_size": 50.3, "mean_absolute_difference_in_changes_between_members_as_percent_of_their_mean_size": 42.3}, "ωB97M-V on a cluster against r²SCAN+rVV10": {"on_each_member's_sign": {"agree": 3, "disagree": 0}, "on_each_pair's_order": {"agree": 3, "disagree": 0}, "mean_difference": 0.0667, "mean_absolute_difference_as_percent_of_the_mean_size": 6.7, "mean_absolute_difference_in_changes_between_members_as_percent_of_their_mean_size": 10.6}, "CCSD(T) on a cluster against r²SCAN+rVV10": {"on_each_member's_sign": {"agree": 2, "disagree": 0}, "on_each_pair's_order": {"agree": 1, "disagree": 0}, "mean_difference": 0.155, "mean_absolute_difference_as_percent_of_the_mean_size": 12.0, "mean_absolute_difference_in_changes_between_members_as_percent_of_their_mean_size": 2.9}}}, {"quantity": "the largest rise on the whole way from the reactants to the products, any desorption included, in eV", "methods_and_checks": ["Plane-wave PAW DFT on slabs in VASP 6.6.1, with no zero-point terms. A learned potential proposed the structures, r²SCAN+rVV10 converged them, and any other method is a single point on those. This sort of step missed our check against measurements. Against 4 measured apparent activation energies, of silanes with silica's OH and of water with Al–CH₃, with zero-point terms added, r²SCAN+rVV10 was off by 0.27 eV on average (31% of their mean size), and too low in 2. On the same structures the error was 0.26 eV (30%) in HSE06-D3(BJ), 0.28 eV (33%) in rev-vdW-DF2, 0.48 eV (56%) in RPBE. Of 5 differences over 0.3 eV between those cases, r²SCAN+rVV10 had the right sign in 3, and was off by 0.45 eV (55%) on average. One reference was measured in supercritical CO₂, and one is our slope through two measured rates. No barrier of a metal precursor, or on a nitride, was checked. As a rough test of energies, one molecule's ligand exchanges in r²SCAN+rVV10 released this share of a whole cycle's measured heat, which includes the film's condensation: 72% for Al₂O₃. These checks, and any counts of repeated searches, are from calculations in our DFT code, another code. On our DFT code's structures for 81 cases, VASP's barriers and energies differed from that code's by a mean 0.016 eV in r²SCAN+rVV10 (1.4% of their mean size), by 0.009 eV or less in HSE06-D3(BJ) and RPBE (under 1%), and by 0.031 eV in rev-vdW-DF2 (3%). In the 38 quickest of 64 cases that were repeated whole, r²SCAN+rVV10's values differed by a median 0.013 eV (1%). But three of those searches ended with another path or site, and had values up to fourfold, or 1.5 eV, apart. RPBE has no dispersion term, so can put a state that dispersion binds, as it does a large adsorbed molecule, far too high. The methods' agreement is therefore also counted without it. A value “on a cluster” is a hybrid's on the slab, corrected to the named method on a cluster that is cut from it, and so isn't independent of that hybrid's."], "members": [{"member": "Cl", "note": "Its own record lists a doubt.", "r²SCAN+rVV10": 0.42, "HSE06-D3(BJ)": 0.42, "rev-vdW-DF2": 0.43, "RPBE": 1.25, "ωB97M-V on a cluster": 0.42}, {"member": "H", "r²SCAN+rVV10": 1.46, "CCSD(T) on a cluster": 1.61, "HSE06-D3(BJ)": 1.43, "rev-vdW-DF2": 1.44, "RPBE": 1.85, "ωB97M-V on a cluster": 1.55}, {"member": "OMe", "note": "Its own record lists a doubt.", "r²SCAN+rVV10": 1.12, "CCSD(T) on a cluster": 1.28, "HSE06-D3(BJ)": 1.15, "rev-vdW-DF2": 1.06, "RPBE": 1.92, "ωB97M-V on a cluster": 1.23}], "agreement": {"margin": 0.03, "all methods but RPBE and ωB97M-V on a cluster and CCSD(T) on a cluster": {"on_each_member's_sign": {"agree": 3, "disagree": 0}, "on_each_pair's_order": {"agree": 3, "disagree": 0}}, "all methods": {"on_each_member's_sign": {"agree": 3, "disagree": 0}, "on_each_pair's_order": {"agree": 2, "disagree": 1}}, "HSE06-D3(BJ) against r²SCAN+rVV10": {"on_each_member's_sign": {"agree": 3, "disagree": 0}, "on_each_pair's_order": {"agree": 3, "disagree": 0}, "mean_difference": 0.0, "mean_absolute_difference_as_percent_of_the_mean_size": 2.0, "mean_absolute_difference_in_changes_between_members_as_percent_of_their_mean_size": 5.8}, "rev-vdW-DF2 against r²SCAN+rVV10": {"on_each_member's_sign": {"agree": 3, "disagree": 0}, "on_each_pair's_order": {"agree": 3, "disagree": 0}, "mean_difference": -0.0233, "mean_absolute_difference_as_percent_of_the_mean_size": 3.0, "mean_absolute_difference_in_changes_between_members_as_percent_of_their_mean_size": 6.7}, "RPBE against r²SCAN+rVV10": {"on_each_member's_sign": {"agree": 3, "disagree": 0}, "on_each_pair's_order": {"agree": 2, "disagree": 1}, "mean_difference": 0.673, "mean_absolute_difference_as_percent_of_the_mean_size": 67.3, "mean_absolute_difference_in_changes_between_members_as_percent_of_their_mean_size": 42.3}, "ωB97M-V on a cluster against r²SCAN+rVV10": {"on_each_member's_sign": {"agree": 3, "disagree": 0}, "on_each_pair's_order": {"agree": 3, "disagree": 0}, "mean_difference": 0.0667, "mean_absolute_difference_as_percent_of_the_mean_size": 6.7, "mean_absolute_difference_in_changes_between_members_as_percent_of_their_mean_size": 10.6}, "CCSD(T) on a cluster against r²SCAN+rVV10": {"on_each_member's_sign": {"agree": 2, "disagree": 0}, "on_each_pair's_order": {"agree": 1, "disagree": 0}, "mean_difference": 0.155, "mean_absolute_difference_as_percent_of_the_mean_size": 12.0, "mean_absolute_difference_in_changes_between_members_as_percent_of_their_mean_size": 2.9}}}, {"quantity": "the saddle's energy from the gas, in eV", "methods_and_checks": ["Plane-wave PAW DFT on slabs in VASP 6.6.1, with no zero-point terms. A learned potential proposed the structures, r²SCAN+rVV10 converged them, and any other method is a single point on those. This sort of step missed our check against measurements. Against 4 measured apparent activation energies, of silanes with silica's OH and of water with Al–CH₃, with zero-point terms added, r²SCAN+rVV10 was off by 0.27 eV on average (31% of their mean size), and too low in 2. On the same structures the error was 0.26 eV (30%) in HSE06-D3(BJ), 0.28 eV (33%) in rev-vdW-DF2, 0.48 eV (56%) in RPBE. Of 5 differences over 0.3 eV between those cases, r²SCAN+rVV10 had the right sign in 3, and was off by 0.45 eV (55%) on average. One reference was measured in supercritical CO₂, and one is our slope through two measured rates. No barrier of a metal precursor, or on a nitride, was checked. As a rough test of energies, one molecule's ligand exchanges in r²SCAN+rVV10 released this share of a whole cycle's measured heat, which includes the film's condensation: 72% for Al₂O₃. These checks, and any counts of repeated searches, are from calculations in our DFT code, another code. On our DFT code's structures for 81 cases, VASP's barriers and energies differed from that code's by a mean 0.016 eV in r²SCAN+rVV10 (1.4% of their mean size), by 0.009 eV or less in HSE06-D3(BJ) and RPBE (under 1%), and by 0.031 eV in rev-vdW-DF2 (3%). In the 38 quickest of 64 cases that were repeated whole, r²SCAN+rVV10's values differed by a median 0.013 eV (1%). But three of those searches ended with another path or site, and had values up to fourfold, or 1.5 eV, apart. RPBE has no dispersion term, so can put a state that dispersion binds, as it does a large adsorbed molecule, far too high. The methods' agreement is therefore also counted without it. A value “on a cluster” is a hybrid's on the slab, corrected to the named method on a cluster that is cut from it, and so isn't independent of that hybrid's."], "members": [{"member": "Cl", "note": "Its own record lists a doubt.", "r²SCAN+rVV10": -0.03, "HSE06-D3(BJ)": -0.11, "rev-vdW-DF2": 0.01, "RPBE": 1.25, "ωB97M-V on a cluster": -0.08}, {"member": "H", "r²SCAN+rVV10": 1.16, "CCSD(T) on a cluster": 1.28, "HSE06-D3(BJ)": 1.07, "rev-vdW-DF2": 1.16, "RPBE": 1.85, "ωB97M-V on a cluster": 1.22}, {"member": "OMe", "note": "Its own record lists a doubt.", "r²SCAN+rVV10": 0.43, "CCSD(T) on a cluster": 0.59, "HSE06-D3(BJ)": 0.45, "rev-vdW-DF2": 0.45, "RPBE": 1.92, "ωB97M-V on a cluster": 0.54}], "agreement": {"margin": 0.03, "all methods but RPBE and ωB97M-V on a cluster and CCSD(T) on a cluster": {"on_each_member's_sign": {"agree": 2, "disagree": 0, "too_close_to_tell": 1}, "on_each_pair's_order": {"agree": 3, "disagree": 0}}, "all methods": {"on_each_member's_sign": {"agree": 2, "disagree": 1}, "on_each_pair's_order": {"agree": 2, "disagree": 1}}, "HSE06-D3(BJ) against r²SCAN+rVV10": {"on_each_member's_sign": {"agree": 2, "disagree": 0, "too_close_to_tell": 1}, "on_each_pair's_order": {"agree": 3, "disagree": 0}, "mean_difference": -0.05, "mean_absolute_difference_as_percent_of_the_mean_size": 11.7, "mean_absolute_difference_in_changes_between_members_as_percent_of_their_mean_size": 9.2}, "rev-vdW-DF2 against r²SCAN+rVV10": {"on_each_member's_sign": {"agree": 2, "disagree": 0, "too_close_to_tell": 1}, "on_each_pair's_order": {"agree": 3, "disagree": 0}, "mean_difference": 0.02, "mean_absolute_difference_as_percent_of_the_mean_size": 3.7, "mean_absolute_difference_in_changes_between_members_as_percent_of_their_mean_size": 3.4}, "RPBE against r²SCAN+rVV10": {"on_each_member's_sign": {"agree": 2, "disagree": 0, "too_close_to_tell": 1}, "on_each_pair's_order": {"agree": 2, "disagree": 1}, "mean_difference": 1.15, "mean_absolute_difference_as_percent_of_the_mean_size": 213.6, "mean_absolute_difference_in_changes_between_members_as_percent_of_their_mean_size": 67.2}, "ωB97M-V on a cluster against r²SCAN+rVV10": {"on_each_member's_sign": {"agree": 2, "disagree": 0, "too_close_to_tell": 1}, "on_each_pair's_order": {"agree": 3, "disagree": 0}, "mean_difference": 0.04, "mean_absolute_difference_as_percent_of_the_mean_size": 13.6, "mean_absolute_difference_in_changes_between_members_as_percent_of_their_mean_size": 13.4}, "CCSD(T) on a cluster against r²SCAN+rVV10": {"on_each_member's_sign": {"agree": 2, "disagree": 0}, "on_each_pair's_order": {"agree": 1, "disagree": 0}, "mean_difference": 0.14, "mean_absolute_difference_as_percent_of_the_mean_size": 17.6, "mean_absolute_difference_in_changes_between_members_as_percent_of_their_mean_size": 5.5}}}, {"quantity": "the adsorption energy, in eV", "methods_and_checks": ["Plane-wave PAW DFT on slabs in VASP 6.6.1, with no zero-point terms. A learned potential proposed the structures, r²SCAN+rVV10 converged them, and any other method is a single point on those. This sort of step missed our check against measurements. Against 4 measured apparent activation energies, of silanes with silica's OH and of water with Al–CH₃, with zero-point terms added, r²SCAN+rVV10 was off by 0.27 eV on average (31% of their mean size), and too low in 2. On the same structures the error was 0.26 eV (30%) in HSE06-D3(BJ), 0.28 eV (33%) in rev-vdW-DF2, 0.48 eV (56%) in RPBE. Of 5 differences over 0.3 eV between those cases, r²SCAN+rVV10 had the right sign in 3, and was off by 0.45 eV (55%) on average. One reference was measured in supercritical CO₂, and one is our slope through two measured rates. No barrier of a metal precursor, or on a nitride, was checked. As a rough test of energies, one molecule's ligand exchanges in r²SCAN+rVV10 released this share of a whole cycle's measured heat, which includes the film's condensation: 72% for Al₂O₃. These checks, and any counts of repeated searches, are from calculations in our DFT code, another code. On our DFT code's structures for 81 cases, VASP's barriers and energies differed from that code's by a mean 0.016 eV in r²SCAN+rVV10 (1.4% of their mean size), by 0.009 eV or less in HSE06-D3(BJ) and RPBE (under 1%), and by 0.031 eV in rev-vdW-DF2 (3%). In the 38 quickest of 64 cases that were repeated whole, r²SCAN+rVV10's values differed by a median 0.013 eV (1%). But three of those searches ended with another path or site, and had values up to fourfold, or 1.5 eV, apart. RPBE has no dispersion term, so can put a state that dispersion binds, as it does a large adsorbed molecule, far too high. The methods' agreement is therefore also counted without it. A value “on a cluster” is a hybrid's on the slab, corrected to the named method on a cluster that is cut from it, and so isn't independent of that hybrid's."], "members": [{"member": "Cl", "note": "Its own record lists a doubt.", "r²SCAN+rVV10": -0.45, "HSE06-D3(BJ)": -0.53, "rev-vdW-DF2": -0.42, "RPBE": 0.14, "ωB97M-V on a cluster": -0.5}, {"member": "H", "r²SCAN+rVV10": -0.3, "CCSD(T) on a cluster": -0.33, "HSE06-D3(BJ)": -0.35, "rev-vdW-DF2": -0.29, "RPBE": 0.13, "ωB97M-V on a cluster": -0.33}, {"member": "OMe", "note": "Its own record lists a doubt.", "r²SCAN+rVV10": -0.69, "CCSD(T) on a cluster": -0.69, "HSE06-D3(BJ)": -0.71, "rev-vdW-DF2": -0.61, "RPBE": 0.25, "ωB97M-V on a cluster": -0.69}], "agreement": {"margin": 0.03, "all methods but RPBE and ωB97M-V on a cluster and CCSD(T) on a cluster": {"on_each_member's_sign": {"agree": 3, "disagree": 0}, "on_each_pair's_order": {"agree": 3, "disagree": 0}}, "all methods": {"on_each_member's_sign": {"agree": 0, "disagree": 3}, "on_each_pair's_order": {"agree": 0, "disagree": 2, "too_close_to_tell": 1}}, "HSE06-D3(BJ) against r²SCAN+rVV10": {"on_each_member's_sign": {"agree": 3, "disagree": 0}, "on_each_pair's_order": {"agree": 3, "disagree": 0}, "mean_difference": -0.05, "mean_absolute_difference_as_percent_of_the_mean_size": 10.4, "mean_absolute_difference_in_changes_between_members_as_percent_of_their_mean_size": 15.4}, "rev-vdW-DF2 against r²SCAN+rVV10": {"on_each_member's_sign": {"agree": 3, "disagree": 0}, "on_each_pair's_order": {"agree": 3, "disagree": 0}, "mean_difference": 0.04, "mean_absolute_difference_as_percent_of_the_mean_size": 8.3, "mean_absolute_difference_in_changes_between_members_as_percent_of_their_mean_size": 17.9}, "RPBE against r²SCAN+rVV10": {"on_each_member's_sign": {"agree": 0, "disagree": 3}, "on_each_pair's_order": {"agree": 0, "disagree": 2, "too_close_to_tell": 1}, "mean_difference": 0.653, "mean_absolute_difference_as_percent_of_the_mean_size": 136.1, "mean_absolute_difference_in_changes_between_members_as_percent_of_their_mean_size": 130.8}, "ωB97M-V on a cluster against r²SCAN+rVV10": {"on_each_member's_sign": {"agree": 3, "disagree": 0}, "on_each_pair's_order": {"agree": 3, "disagree": 0}, "mean_difference": -0.0267, "mean_absolute_difference_as_percent_of_the_mean_size": 5.6, "mean_absolute_difference_in_changes_between_members_as_percent_of_their_mean_size": 12.8}, "CCSD(T) on a cluster against r²SCAN+rVV10": {"on_each_member's_sign": {"agree": 2, "disagree": 0}, "on_each_pair's_order": {"agree": 1, "disagree": 0}, "mean_difference": -0.015, "mean_absolute_difference_as_percent_of_the_mean_size": 3.0, "mean_absolute_difference_in_changes_between_members_as_percent_of_their_mean_size": 7.7}}}, {"quantity": "the reaction energy, in eV", "methods_and_checks": ["Plane-wave PAW DFT on slabs in VASP 6.6.1, with no zero-point terms. A learned potential proposed the structures, r²SCAN+rVV10 converged them, and any other method is a single point on those. This sort of step missed our check against measurements. Against 4 measured apparent activation energies, of silanes with silica's OH and of water with Al–CH₃, with zero-point terms added, r²SCAN+rVV10 was off by 0.27 eV on average (31% of their mean size), and too low in 2. On the same structures the error was 0.26 eV (30%) in HSE06-D3(BJ), 0.28 eV (33%) in rev-vdW-DF2, 0.48 eV (56%) in RPBE. Of 5 differences over 0.3 eV between those cases, r²SCAN+rVV10 had the right sign in 3, and was off by 0.45 eV (55%) on average. One reference was measured in supercritical CO₂, and one is our slope through two measured rates. No barrier of a metal precursor, or on a nitride, was checked. As a rough test of energies, one molecule's ligand exchanges in r²SCAN+rVV10 released this share of a whole cycle's measured heat, which includes the film's condensation: 72% for Al₂O₃. These checks, and any counts of repeated searches, are from calculations in our DFT code, another code. On our DFT code's structures for 81 cases, VASP's barriers and energies differed from that code's by a mean 0.016 eV in r²SCAN+rVV10 (1.4% of their mean size), by 0.009 eV or less in HSE06-D3(BJ) and RPBE (under 1%), and by 0.031 eV in rev-vdW-DF2 (3%). In the 38 quickest of 64 cases that were repeated whole, r²SCAN+rVV10's values differed by a median 0.013 eV (1%). But three of those searches ended with another path or site, and had values up to fourfold, or 1.5 eV, apart. RPBE has no dispersion term, so can put a state that dispersion binds, as it does a large adsorbed molecule, far too high. The methods' agreement is therefore also counted without it. A value “on a cluster” is a hybrid's on the slab, corrected to the named method on a cluster that is cut from it, and so isn't independent of that hybrid's."], "members": [{"member": "Cl", "note": "Its own record lists a doubt.", "r²SCAN+rVV10": -0.18, "HSE06-D3(BJ)": -0.35, "rev-vdW-DF2": -0.17, "RPBE": 0.47}, {"member": "H", "r²SCAN+rVV10": -0.68, "CCSD(T) on a cluster": -0.78, "HSE06-D3(BJ)": -0.71, "rev-vdW-DF2": -0.67, "RPBE": -0.19, "ωB97M-V on a cluster": -0.75}, {"member": "OMe", "note": "Its own record lists a doubt.", "r²SCAN+rVV10": -0.04, "CCSD(T) on a cluster": -0.15, "HSE06-D3(BJ)": -0.19, "rev-vdW-DF2": -0.02, "RPBE": 0.59, "ωB97M-V on a cluster": -0.15}], "agreement": {"margin": 0.03, "all methods but RPBE and CCSD(T) on a cluster and ωB97M-V on a cluster": {"on_each_member's_sign": {"agree": 2, "disagree": 0, "too_close_to_tell": 1}, "on_each_pair's_order": {"agree": 3, "disagree": 0}}, "all methods": {"on_each_member's_sign": {"agree": 1, "disagree": 2}, "on_each_pair's_order": {"agree": 3, "disagree": 0}}, "HSE06-D3(BJ) against r²SCAN+rVV10": {"on_each_member's_sign": {"agree": 3, "disagree": 0}, "on_each_pair's_order": {"agree": 3, "disagree": 0}, "mean_difference": -0.117, "mean_absolute_difference_as_percent_of_the_mean_size": 38.9, "mean_absolute_difference_in_changes_between_members_as_percent_of_their_mean_size": 21.9}, "rev-vdW-DF2 against r²SCAN+rVV10": {"on_each_member's_sign": {"agree": 2, "disagree": 0, "too_close_to_tell": 1}, "on_each_pair's_order": {"agree": 3, "disagree": 0}, "mean_difference": 0.0133, "mean_absolute_difference_as_percent_of_the_mean_size": 4.4, "mean_absolute_difference_in_changes_between_members_as_percent_of_their_mean_size": 1.6}, "RPBE against r²SCAN+rVV10": {"on_each_member's_sign": {"agree": 1, "disagree": 2}, "on_each_pair's_order": {"agree": 3, "disagree": 0}, "mean_difference": 0.59, "mean_absolute_difference_as_percent_of_the_mean_size": 196.7, "mean_absolute_difference_in_changes_between_members_as_percent_of_their_mean_size": 25.0}, "CCSD(T) on a cluster against r²SCAN+rVV10": {"on_each_member's_sign": {"agree": 2, "disagree": 0}, "on_each_pair's_order": {"agree": 1, "disagree": 0}, "mean_difference": -0.105, "mean_absolute_difference_as_percent_of_the_mean_size": 29.2, "mean_absolute_difference_in_changes_between_members_as_percent_of_their_mean_size": 1.6}, "ωB97M-V on a cluster against r²SCAN+rVV10": {"on_each_member's_sign": {"agree": 2, "disagree": 0}, "on_each_pair's_order": {"agree": 1, "disagree": 0}, "mean_difference": -0.09, "mean_absolute_difference_as_percent_of_the_mean_size": 25.0, "mean_absolute_difference_in_changes_between_members_as_percent_of_their_mean_size": 6.3}}}]}